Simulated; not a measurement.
{"formula": "C7H16N2O9", "space_group": "P2_12_12", "property": "relaxed structure and formation energy", "method": {"name": "r²SCAN+rVV10", "program": "dft", "known_error": "On molecular and organic crystals with hydrogen in our tests, none with a Hubbard U, it put 14 formation energies 0.1 eV per atom below their measured enthalpies, and made volumes 5% too small, on average. Its competing phases and elements may have used any of our builds. Put on one zero, their energies agreed within 0.13 meV per atom in nine of ten, but about one magnetic run in fifty ended in another state."}, "notes": ["The hull is built from a list of measured and predicted phases of these elements, in the same method. Most of those were relaxed by a learned potential and then loosely by DFT, which in a few left the potential's cell as it was.", "The formation energy leaves out zero-point energy, which matters with so much hydrogen, and in our tests those of compounds rich in N–H bonds lay 0.06 to 0.19 eV per atom below their measured enthalpies.", "The cohesive energy is relative to free atoms, and not to free molecules.", "An organic compound can lie far above the hull and still keep, since its bonds change only over high barriers.", "The groups are judged by their atoms' distances, and leave out bonds to metals.", "A label such as C1 counts that element's sites, in the structure's order.", "The formation energy is relative to graphite, H₂ molecules, O₂ molecules and N₂ molecules.", "Our list of phases has no other structure of this formula, so none was compared.", "In a crystal of molecules, the gap in r²SCAN+rVV10 was typically 35 to 45% narrower than by G₀W₀ in our tests."], "caution": "Some of these results are doubtful; see the notes after them.", "values": {"formation_energy_eV_per_atom": -0.74, "energy_above_hull_meV_per_atom": 110, "cohesive_energy_eV_per_atom": 4.46, "band_gap_eV": 3.79, "gap_is_direct": false, "least_direct_gap_eV": 3.96, "density_g_per_cm3": 1.57, "volume_Å3_per_atom": 8.45, "magnetic_order": "none", "covalent_groups_of_non_metals_per_formula_unit": {"C3H12N2": 1, "C2HO4": 2, "H2O": 1}, "dimensions_of_bonding": 0, "is_polar": false, "nearest_neighbours_Å": {"H–O": 0.98, "H–N": 1.03, "C–H": 1.09, "C–O": 1.22}, "neighbours": {"C1": "2 H at 1.09 Å (108° apart) and 2 C at 1.52 Å (C–C–C 108°)", "C2": "2 H at 1.09 Å (108° apart), 1 N at 1.49 Å and 1 C at 1.52 Å (N–C–C 112°)", "C3 and C4": "2 O at 1.22 to 1.31 Å (125 to 126° apart) and 1 C at 1.55 Å", "H1 and H6": "1 O at 0.98 to 1.04 Å, facing 1 O at 1.51 to 1.72 Å (O–H···O 171 to 176°)", "H2, H3 and H7": "1 C at 1.09 Å", "H4, H5 and H8": "1 N at 1.03 to 1.04 Å, facing 1 O at 1.76 to 1.83 Å (N–H···O 151 to 169°)", "O1": "2 H at 0.98 Å (108° apart)", "O2, O4 and O5": "1 C at 1.22 to 1.26 Å", "O3": "1 H at 1.04 Å and 1 C at 1.31 Å", "N": "3 H (2 at 1.03 and 1 at 1.04 Å) and 1 C at 1.49 Å"}, "lowest_mixture_of_other_formulas": [{"formula": "NH4HCO3", "space_group": "Pccn", "share_of_atoms": 0.588, "formation_energy_eV_per_atom": -0.965, "structure_is_from": "the Materials Project"}, {"formula": "H2O", "space_group": "R-3", "share_of_atoms": 0.265, "formation_energy_eV_per_atom": -1.067, "structure_is_from": "the Materials Project"}, {"formula": "C", "share_of_atoms": 0.147}], "energy_above_that_mixture_meV_per_atom": 110}, "structure": {"cell": {"a": 6.253, "b": 16.39, "c": 5.609}, "sites": [["C", "2a", 0, 0, 0.1056], ["C", "4c", 0.1398, 0.9476, 0.9462], ["C", "4c", 0.1712, 0.6885, 0.2834], ["C", "4c", 0.1923, 0.7259, 0.5353], ["H", "4c", 0.0599, 0.5428, 0.4712], ["H", "4c", 0.0459, 0.9035, 0.8458], ["H", "4c", 0.0991, 0.0388, 0.2199], ["H", "4c", 0.0689, 0.3891, 0.0255], ["H", "4c", 0.1385, 0.437, 0.7753], ["H", "4c", 0.1955, 0.7005, 0.8703], ["H", "4c", 0.225, 0.9861, 0.8194], ["H", "4c", 0.2462, 0.847, 0.1494], ["O", "2b", 0, 0.5, 0.5748], ["O", "4c", 0.1343, 0.6139, 0.2612], ["O", "4c", 0.1895, 0.6716, 0.7063], ["O", "4c", 0.1916, 0.7385, 0.1148], ["O", "4c", 0.2085, 0.7994, 0.5627], ["N", "4c", 0.1968, 0.402, 0.9152]], "relaxed_in": "r²SCAN+rVV10", "before_relaxation": {"source": "a measured one from the Crystallography Open Database", "space_group": "P2_12_12", "cell": {"a": 6.795, "b": 16.159, "c": 5.631}, "sites": [["C", "2a", 0, 0, 0.1105], ["C", "4c", 0.1393, 0.9522, 0.9553], ["C", "4c", 0.1481, 0.6909, 0.2637], ["C", "4c", 0.1674, 0.7293, 0.5142], ["H", "4c", 0.038, 0.5418, 0.485], ["H", "4c", 0.066, 0.917, 0.845], ["H", "4c", 0.073, 0.0365, 0.226], ["H", "4c", 0.095, 0.3877, 0.026], ["H", "4c", 0.157, 0.442, 0.802], ["H", "4c", 0.179, 0.7005, 0.821], ["H", "4c", 0.212, 0.9909, 0.847], ["H", "4c", 0.239, 0.8617, 0.145], ["O", "2b", 0, 0.5, 0.574], ["O", "4c", 0.1033, 0.6167, 0.2451], ["O", "4c", 0.164, 0.675, 0.6848], ["O", "4c", 0.1766, 0.7399, 0.0973], ["O", "4c", 0.1865, 0.8025, 0.5403], ["N", "4c", 0.2102, 0.4061, 0.9077]]}}, "measured": ["Measured at 295 K: a = 6.795 Å, b = 16.159 Å and c = 5.631 Å (Barnes et al., Acta Crystallographica C, 1998; COD 2007674). The relaxed volume is 7.0% smaller. In the measured cell, the relaxed fractional coordinates put every atom but H within 0.24 Å of its measured place, and every H within 0.30 Å. A measured place of H is often rough, above all where it was found with X-rays, which hardly see H and put it too near the atom that it is bonded to."], "notes_on_the_results": {"notes": ["DFT reaches this structure both by itself and after a learned potential has taken the relaxation's first steps. No distortion of lower symmetry was looked for, except any that an order of spins or orbitals brings, so the crystal may be unstable against one.", "Its volume ends 7% smaller and its cell's a ends 8% shorter than in the measured structure from which it began. The calculation leaves out thermal and zero-point expansion.", "The strongest bonds, judged by their lengths, form separate C₃H₁₂N₂, C₂HO₄ and H₂O groups, and the shortest contact between those is H–O at 1.51 Å. That joins two of one kind of part, and not parts of different kinds. Between atoms other than H it is O–O at 2.54 Å.", "No moments survive from a start with parallel spins.", "The band gap is indirect, from the zone-boundary point k = (0, 0, 0.5) to a point near k = (0.33, 0, 0). The least direct gap lies at the zone-boundary point k = (0, 0, 0.5). Here k is in the reciprocal axes of the conventional cell."]}, "run_times": {"relaxation_and_ground_state": ["The learned potential PET-MAD, first guess at the structure, which DFT may not use (68 atoms): 40 s on 4 vCPUs (AMD EPYC).", "r²SCAN+rVV10 single point, 2 runs (68 atoms, 18 k-points, spin-polarised): 15 to 16 s each on 16 vCPUs (AMD EPYC).", "r²SCAN+rVV10 relaxation, 5 runs (68 atoms): from 12 s (18 k-points, 2 steps) to 50 s (18 k-points, 13 steps) on 16 vCPUs (AMD EPYC), summing to 1.9 min.", "r²SCAN+rVV10 single point with band energies, 3 runs (68 atoms, 18 k-points): from 10 s (bands at 7 k-points) to 32 s (bands at 49 k-points) on 16 vCPUs (AMD EPYC), summing to 55 s.", "Together these used 57 vCPU-minutes."]}}